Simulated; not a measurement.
{"formula": "CaLaPd4Al2", "space_group": "P-6m2", "property": "plasma frequency and Fermi velocity", "method": {"name": "r²SCAN", "program": "The DFT code and BoltzTraP2 26.3.1", "known_error": "In our tests on 28 metals, its plasma frequencies missed the measured ones by 13% in the median and were mostly too high, most of all in the magnets Fe and FeSn, at 1.7 and 2.6 times the measured."}, "notes": ["BoltzTraP2 interpolated the bands from 288 irreducible k-points. The sums over the Fermi surface are at 300 K, without spin–orbit coupling. The plasma frequency is Drude's, unscreened. All electrons are taken to have one mean free path λ, which isn't calculated. Correlations that make electrons heavier are left out."], "structure": {"cell": {"a": 4.363, "c": 9.785}, "sites": [["Ca", "1a", 0, 0, 0], ["La", "1d", "1/3", "2/3", 0.5], ["Pd", "2g", 0, 0, 0.3103], ["Pd", "2h", "1/3", "2/3", 0.1816], ["Al", "2i", "2/3", "1/3", 0.2422]], "relaxed_in": "r²SCAN", "starting_structure": "a calculated one from the Open Quantum Materials Database"}, "values": {"plasma_frequency_eV": 5.02, "rms_fermi_velocity_1e5_m_per_s": 6.35, "resistivity_times_mean_free_path_1e-16_ohm_m2": 13.2, "lowest_plasma_frequency_eV": 4.36, "highest_plasma_frequency_eV": 5.32, "resistivity_times_mean_free_path_along_best_axis_1e-16_ohm_m2": 11.8, "resistivity_times_mean_free_path_along_worst_axis_1e-16_ohm_m2": 17.1}, "ground_state": {"method": "r²SCAN", "program": "dft", "energy_above_hull_meV_per_atom": 30, "magnetic_order": "none"}, "notes_on_the_results": {"notes": ["The plasma frequency is 5.32 eV in the ab plane and 4.36 along c, with a root mean square of 5.02. On their own k-mesh, these sums have 0.48 states per eV and atom at the Fermi level.", "The resistivity times λ is 11.8 × 10⁻¹⁶ Ω m² in the ab plane and 17.1 along c, with a harmonic mean of 13.2."]}, "run_times": {"this_property": ["r²SCAN single point with band energies, 2 runs (8 atoms, 324 k-points): 16 s (bands at 48 k-points) and 25 s (bands at 108 k-points) on 4 vCPUs (AMD EPYC).", "r²SCAN single point with band energies, 3 runs (8 atoms, 324 k-points): from 11 s (bands at 288 k-points) to 16 s (bands at 320 k-points) on 16 vCPUs (AMD EPYC), summing to 42 s.", "BoltzTraP2, band interpolation and Boltzmann transport, 3 runs (8 atoms, 5 bands): from 7 s (288 irreducible k-points) to 10 s (108 irreducible k-points) on 4 vCPUs (AMD EPYC), summing to 25 s.", "Together these used 16 vCPU-minutes."]}}